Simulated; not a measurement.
{"formula": "C10H12Cl2CuN4O2", "space_group": "P-1", "property": "electric field gradients and quadrupole couplings", "method": {"name": "r²SCAN+rVV10", "program": "dft", "known_error": "In our tests on 74 crystals, none a known magnet or with a U, 83 quadrupole couplings lay typically 10% from the measured ones, but small ones can be far off, and in four salts with nearly degenerate d orbitals Fe's Mössbauer splittings were mostly 1.6 to 3 times too large."}, "notes": ["The gradients are for atoms at rest. Vzz is the tensor's principal value of largest size. A coupling is the size of eQVzz/h, for the isotope's tabulated quadrupole moment Q (Stone, IAEA, INDC(NDS)-0833, 2021). A site's number counts its element's sites in the structure's order.", "The gradients are those of the magnetic state, whose order, uneven filling of the orbitals or slight distortion can give a site a gradient or an asymmetry that the structure's symmetry forbids. Where it makes a site's atoms differ, the largest is given. An NQR line leaves out the hyperfine field of that order, which would split it.", "Our tests had no ²H, and no ¹⁴N in a molecule. Where water or a CH₃, NH₃ or NH₄ group turns, a measured coupling is an average, and can be far smaller.", "The remaining notes are on the crystal's structure and ground state.", "r²SCAN binds monovalent Cu in halides too weakly against divalent Cu and the metal, by 0.3 to 0.5 eV for each Cu atom in our tests against measurement. So it makes the real CuCl, CuBr and CuI unstable, and halides with less Cu too stable.", "Without a U, the gap in r²SCAN+rVV10 of a compound with moments on an open d shell can be several times too narrow.", "r²SCAN+rVV10 can choose the wrong magnetic order, or give one to a crystal that really has none."], "caution": "Some of these results are doubtful; see the notes after them.", "structure": {"cell": {"a": 3.72, "b": 7.256, "c": 11.428, "alpha": 89.6, "beta": 88.26, "gamma": 82.18}, "sites": [["Cu", "1a", 0, 0, 0], ["C", "2i", 0.0173, 0.4428, 0.7569], ["C", "2i", 0.0454, 0.3368, 0.858], ["C", "2i", 0.1332, 0.9065, 0.2427], ["C", "2i", 0.1689, 0.7931, 0.3428], ["C", "2i", 0.3068, 0.7582, 0.5427], ["O", "2i", 0.2868, 0.869, 0.4378], ["N", "2i", 0.0296, 0.8392, 0.1436], ["N", "2i", 0.0907, 0.6205, 0.3441], ["H", "2i", 0.0849, 0.5835, 0.7587], ["H", "2i", 0.0462, 0.7114, 0.5631], ["H", "2i", 0.1339, 0.3881, 0.9393], ["H", "2i", 0.1934, 0.0482, 0.2427], ["H", "2i", 0.3796, 0.8496, 0.6104], ["H", "2i", 0.4864, 0.3627, 0.4677], ["Cl", "2i", 0.4278, 0.7899, 0.9083]], "relaxed_in": "r²SCAN+rVV10", "starting_structure": "a measured one from the Crystallography Open Database"}, "values": {"sites": {"Cu": {"Vzz_1e21_V_per_m2": -8.99, "asymmetry": 0.13, "Vzz_axis": "at 90° to its shortest bond (to N)", "isotope": "63Cu", "quadrupole_coupling_size_MHz": 47.8, "highest_NQR_line_MHz": 24.0}, "C1": {"Vzz_1e21_V_per_m2": 3.15, "asymmetry": 0.75}, "C2": {"Vzz_1e21_V_per_m2": -2.76, "asymmetry": 0.66}, "C3": {"Vzz_1e21_V_per_m2": -2.25, "asymmetry": 0.98}, "C4": {"Vzz_1e21_V_per_m2": -2.57, "asymmetry": 0.35}, "C5": {"Vzz_1e21_V_per_m2": 5.08, "asymmetry": 0.03}, "O": {"Vzz_1e21_V_per_m2": 16.8, "asymmetry": 0.56, "isotope": "17O", "quadrupole_coupling_size_MHz": 10.4, "highest_NQR_line_MHz": 2.96}, "N1": {"Vzz_1e21_V_per_m2": -6.42, "asymmetry": 0.45, "isotope": "14N", "quadrupole_coupling_size_MHz": 3.17, "highest_NQR_line_MHz": 2.74}, "N2": {"Vzz_1e21_V_per_m2": -9.4, "asymmetry": 0.22, "isotope": "14N", "quadrupole_coupling_size_MHz": 4.65, "highest_NQR_line_MHz": 3.73}, "H1": {"Vzz_1e21_V_per_m2": 2.76, "asymmetry": 0.07, "isotope": "2H", "quadrupole_coupling_size_MHz": 0.191, "highest_NQR_line_MHz": 0.146}, "H2": {"Vzz_1e21_V_per_m2": 2.76, "asymmetry": 0.11, "isotope": "2H", "quadrupole_coupling_size_MHz": 0.191, "highest_NQR_line_MHz": 0.148}, "H3": {"Vzz_1e21_V_per_m2": 2.82, "asymmetry": 0.08, "isotope": "2H", "quadrupole_coupling_size_MHz": 0.195, "highest_NQR_line_MHz": 0.15}, "H4": {"Vzz_1e21_V_per_m2": 2.78, "asymmetry": 0.09, "isotope": "2H", "quadrupole_coupling_size_MHz": 0.192, "highest_NQR_line_MHz": 0.148}, "H5": {"Vzz_1e21_V_per_m2": 2.8, "asymmetry": 0.08, "isotope": "2H", "quadrupole_coupling_size_MHz": 0.194, "highest_NQR_line_MHz": 0.149}, "H6": {"Vzz_1e21_V_per_m2": 2.67, "asymmetry": 0.07, "isotope": "2H", "quadrupole_coupling_size_MHz": 0.185, "highest_NQR_line_MHz": 0.142}, "Cl": {"Vzz_1e21_V_per_m2": 12.1, "asymmetry": 0.38, "isotope": "35Cl", "quadrupole_coupling_size_MHz": 23.9, "highest_NQR_line_MHz": 12.2}}}, "ground_state": {"method": "r²SCAN+rVV10", "program": "dft", "energy_above_hull_meV_per_atom": 283, "magnetic_order": "antiferromagnetic"}, "notes_on_the_results": {"notes": ["By Löwdin's projections, Cu's d orbitals hold 9.38 electrons, and dxy + dx²−y² − (dxz + dyz)/2 − dz² is −0.53, with z along the axis of Vzz. These counts move charge from anions to cations, so they compare only between sites with like neighbours, and to about 0.03 electron. A positive imbalance makes Vzz more positive, but uneven p orbitals, which aren't counted, often outweigh it.", "Where the asymmetry is near 1, Vzz's sign and axis say little.", "The remaining notes are on the crystal's structure and ground state.", "Its volume ends 5% smaller than in the measured structure from which it began. The calculation leaves out thermal and zero-point expansion."]}, "run_times": {"this_property": ["r²SCAN+rVV10 single point with electric field gradients (62 atoms, 64 k-points, spin-polarised): 67 s on 16 vCPUs (AMD EPYC).", "r²SCAN+rVV10 single point (62 atoms, 64 k-points, spin-polarised): 73 s on 16 vCPUs (AMD EPYC).", "Together these used 37 vCPU-minutes."]}}